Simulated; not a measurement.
{"formula": "CaSeBr", "space_group": "C2/m", "property": "electric field gradients and quadrupole couplings", "method": {"name": "r²SCAN+rVV10", "program": "dft", "known_error": "In our tests on 74 crystals, 83 quadrupole couplings of various elements lay typically 10% from the measured ones, and within 25% four times in five, though small ones can be far off."}, "notes": ["The gradients are for atoms at rest. Vzz is the tensor's principal value of largest size. A coupling is the size of eQVzz/h, for the isotope's tabulated quadrupole moment Q (Stone, IAEA, INDC(NDS)-0833, 2021).", "The remaining notes are on the crystal's structure and ground state.", "The gap in r²SCAN+rVV10 is typically 20 to 30% too narrow, by our tests."], "structure": {"cell": {"a": 7.079, "b": 13.723, "c": 4.123, "beta": 125.66}, "sites": [["Ca", "4g", 0, 0.1378, 0], ["Se", "4i", 0.2092, 0, 0.7298], ["Br", "4h", 0, 0.2894, 0.5]], "relaxed_in": "r²SCAN+rVV10", "starting_structure": "a calculated one from the Alexandria database"}, "values": {"sites": {"Ca": {"Vzz_1e21_V_per_m2": 0.6, "asymmetry": 0.75, "isotope": "43Ca", "quadrupole_coupling_size_MHz": 0.589, "highest_NQR_line_MHz": 0.119}, "Se": {"Vzz_1e21_V_per_m2": 60.3, "asymmetry": 0.05}, "Br": {"Vzz_1e21_V_per_m2": -3.27, "asymmetry": 0.35, "Vzz_axis": "along c", "isotope": "79Br", "quadrupole_coupling_size_MHz": 24.4, "highest_NQR_line_MHz": 12.4}}}, "ground_state": {"method": "r²SCAN+rVV10", "program": "dft", "energy_above_hull_meV_per_atom": 31, "magnetic_order": "none"}, "notes_on_the_results": {"notes": ["By Löwdin's projections, Br's p orbital along the axis of Vzz holds 1.84 electrons, and the two across it 1.82 each on average. These counts move charge from anions to cations, so they compare only between sites with like neighbours, and to about 0.03 electron. In our tests an imbalance of under 0.2 electron followed the gradient poorly."]}, "run_times": {"this_property": ["r²SCAN+rVV10 single point with electric field gradients (6 atoms, 240 k-points): 12 s on 4 vCPUs (Intel Xeon).", "r²SCAN+rVV10 single point (6 atoms, 240 k-points): 26 s on 4 vCPUs (Intel Xeon).", "Together these used 2.5 vCPU-minutes."]}}